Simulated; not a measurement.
{"formula": "Y3RhPt8", "space_group": "R3m", "property": "relaxed structure and formation energy", "method": {"name": "r²SCAN", "program": "our DFT code", "known_error": "On alloys and other crystals with few anions or none in our tests, it missed measured formation enthalpies by 0.05 eV per atom and volumes by 1.5% on average. Its competing phases and elements may have used any of our builds. Put on one zero, their energies agreed within 0.13 meV per atom in nine of ten, but about one magnetic run in fifty ended in another state."}, "notes": ["A learned potential took the relaxation's first steps, and DFT finished it. No distortion of lower symmetry was looked for, except any that an order of spins or orbitals brings, so the crystal may be unstable against one.", "The values with spin–orbit coupling rest on a further run, with no atom moved and the spins started along c. All the others leave it out. In our tests on six compounds, our DFT code and VASP differed by 0.01 eV per atom on average in the coupling's effect on the formation energy.", "The hull is built from a list of measured and predicted phases of these elements, in the same method. Most of those were relaxed by a learned potential and then loosely by DFT, which in a few left the potential's cell as it was.", "In our tests the cohesive energies of 22 transition metals missed by 0.4 eV per atom on average, and a compound carries its elements' errors in proportion.", "The states at the Fermi level are averaged over about 0.1 eV.", "A label such as Y1 counts that element's sites, in the structure's order.", "The formation energy is relative to hcp Y (ferromagnetic in r²SCAN, unlike the real metal; the moments lower that metal by about 40 meV per Y atom), fcc Rh and fcc Pt.", "Our list of phases has no other structure of this formula, so none was compared.", "The magnetic orders were compared without spin–orbit coupling, which is strong on Rh, and can change which is lowest.", "r²SCAN can give a metal moments that are too large, or that the real one lacks, and can choose the wrong order."], "structure": {"cell": {"a": 5.355, "c": 26.268}, "sites": [["Y", "3a", 0, 0, 0], ["Y", "3a", 0, 0, 0.1317], ["Y", "3a", 0, 0, 0.5238], ["Rh", "3a", 0, 0, 0.6459], ["Pt", "3a", 0, 0, 0.3206], ["Pt", "3a", 0, 0, 0.8211], ["Pt", "9b", 0.1666, 0.8334, 0.4044], ["Pt", "9b", 0.1683, 0.8317, 0.9041]], "relaxed_in": "r²SCAN", "before_relaxation": {"source": "a calculated one from the Alexandria database", "space_group": "R3m", "cell": {"a": 5.396, "c": 26.379}, "sites": [["Y", "3a", 0, 0, 0], ["Y", "3a", 0, 0, 0.1313], ["Y", "3a", 0, 0, 0.523], ["Rh", "3a", 0, 0, 0.6446], ["Pt", "3a", 0, 0, 0.3204], ["Pt", "3a", 0, 0, 0.8209], ["Pt", "9b", 0.1666, 0.8334, 0.4042], ["Pt", "9b", 0.1683, 0.8317, 0.9036]]}}, "values": {"formation_energy_eV_per_atom": -0.924, "energy_above_hull_meV_per_atom": 86, "cohesive_energy_eV_per_atom": 6.19, "band_gap_eV": 0.0, "states_at_fermi_level_per_eV_per_atom": 0.76, "unenhanced_sommerfeld_coefficient_mJ_per_K2_per_mol_of_atoms": 1.79, "density_g_per_cm3": 14.74, "volume_Å3_per_atom": 18.12, "magnetic_order": "antiferromagnetic", "kind_of_order_is_decided_in_this_method": true, "net_moment_μB_per_formula_unit": 0.0, "formation_energy_with_spin_orbit_eV_per_atom": -0.906, "band_gap_with_spin_orbit_eV": 0.0, "states_at_fermi_level_with_spin_orbit_per_eV_per_atom": 0.83, "dimensions_of_bonding": 3, "is_polar": true, "nearest_neighbours_Å": {"Pt–Pt": 2.65, "Rh–Pt": 2.86, "Y–Pt": 2.95}, "neighbours": {"Y1": "12 Pt (3 at 2.96, 3 at 3.11 and 6 at 3.26 Å), 3 Rh at 3.14 Å and 1 Y at 3.46 Å", "Y2": "12 Pt (6 at 3.12, 3 at 3.15 and 3 at 3.17 Å) and 4 Y at 3.46 Å", "Y3": "12 Pt (6 at 2.95, 3 at 3.23 and 3 at 3.50 Å), 1 Rh at 3.21 Å and 3 Y at 3.46 Å", "Rh": "12 Pt (3 at 2.86, 3 at 3.10 and 6 at 3.33 Å) and 4 Y (3 at 3.14 and 1 at 3.21 Å)", "Pt1": "6 Pt (3 at 2.67 and 3 at 2.69 Å), 3 Rh at 3.10 Å and 3 Y at 3.11 Å [distorted icosahedron]", "Pt2": "6 Pt at 2.68 Å and 6 Y (3 at 3.15 and 3 at 3.23 Å) [icosahedron]", "Pt3": "6 Pt (5 at 2.68 and 1 at 2.69 Å), 1 Rh at 2.86 Å and 5 Y (2 at 3.12, 2 at 3.26 and 1 at 3.50 Å) [icosahedron]", "Pt4": "6 Pt at 2.65 to 2.70 Å, 4 Y (2 at 2.95, 1 at 2.96 and 1 at 3.17 Å) and 2 Rh at 3.33 Å [distorted icosahedron]"}, "lowest_mixture_of_other_formulas": [{"formula": "YPt3", "space_group": "Pm-3m", "share_of_atoms": 0.833, "formation_energy_eV_per_atom": -1.057, "structure_is_from": "the Materials Project"}, {"formula": "YRh2Pt", "space_group": "R-3m", "share_of_atoms": 0.167, "formation_energy_eV_per_atom": -0.774, "structure_is_by_analogy": true}], "energy_above_that_mixture_meV_per_atom": 86}, "run_times": {"relaxation_and_ground_state": ["The learned potential PET-MAD, first guess at the structure, which DFT may not use (12 atoms): 14 s on 4 vCPUs (AMD EPYC).", "Our DFT code, r²SCAN single point, 5 runs (12 atoms): from 23 s (196 k-points, light settings) to 75 s (256 k-points, spin-polarised, light settings) on 4 vCPUs (Intel Xeon), summing to 3.9 min.", "Our DFT code, r²SCAN single point, 7 runs (spin-polarised): from 24 s (24 atoms, 256 k-points) to 3.6 min (48 atoms, 64 k-points, light settings) on 16 vCPUs, summing to 8.5 min.", "Our DFT code, r²SCAN relaxation (12 atoms, 196 k-points, spin-polarised, 4 steps): 37 s on 16 vCPUs (Intel Xeon).", "Our DFT code, r²SCAN single point with band energies (24 atoms, 256 k-points, bands at 59 k-points, spin-polarised): 71 s on 16 vCPUs (Intel Xeon).", "Our DFT code, r²SCAN single point with density of states (24 atoms, 64 k-points, 512-point k-mesh for the density of states, spin-polarised): 27 s on 16 vCPUs (AMD EPYC).", "Our DFT code, r²SCAN+SOC single point with density of states (24 atoms, 64 k-points, 512-point k-mesh for the density of states): 71 s on 16 vCPUs (AMD EPYC).", "Together these used 3.5 vCPU-hours."]}}